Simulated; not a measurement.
{"formula": "Cs3Cu3As2", "space_group": "R-3m", "property": "orbital make-up of the electronic states", "method": {"name": "r²SCAN+rVV10, with Löwdin's projections of the states", "program": "our DFT code", "known_error": "In our tests on 61 crystals, our DFT code and VASP agreed within 0.05 eV on a centre and 1 point on a share nine times in ten, but another choice of orbitals often changes a share by 10 to 60% of itself, and typically moves a centre by 0.1 eV, or by 0.3 for an early metal's d and 0.7 for a metal's p."}, "notes": ["Our DFT code projects the states on free atoms' orbitals, made orthogonal by Löwdin's method, and our own script averages over energy, so counts and shares are approximate.", "A shell's centre is the mean energy of the middle 80% of its filled states, over all its element's atoms, and its marks are the means around their 10% and 90% points. Its count includes its share of the bonds, so a formally empty shell has one too.", "Energies are from the valence-band top, and states are counted down to −12 eV, or −17 for Cs 5p, As 4s and As 4p. A shell may have gaps between its marks, so its centre is a mean and needn't be a level. Weight in a distant band can pull a mark far out, and the centre too.", "The shares of the highest filled and the lowest empty state are means over any states that are degenerate with them. Those within 0.3 eV can differ, since a flatter band nearby can outweigh that state.", "The empty d shell of Cs isn't projected on, so the other atoms' shares take in part of that weight.", "These states are calculated without spin–orbit coupling, which would split Cs 5p.", "The remaining notes are on the crystal's structure and ground state.", "The gap in r²SCAN+rVV10 is typically 20 to 30% too narrow, by our tests."], "caution": "Some of these results are doubtful; see the notes after them.", "values": {"filled_shells": {"Cs 5p": {"electrons_per_atom": 6.0, "centre_eV": -9.44, "lower_mark_eV": -10.3, "upper_mark_eV": -8.8}, "Cu 3d": {"electrons_per_atom": 9.8, "centre_eV": -1.83, "lower_mark_eV": -2.8, "upper_mark_eV": -1.1}, "As 4s": {"electrons_per_atom": 1.7, "centre_eV": -10.14, "lower_mark_eV": -10.8, "upper_mark_eV": -6.3}, "As 4p": {"electrons_per_atom": 4.5, "centre_eV": -1.84, "lower_mark_eV": -3.5, "upper_mark_eV": -0.3}}, "shares_within_0.3_eV_of_the_valence_band_top_percent": {"As 4p": 59, "Cu 3d": 31, "the rest": 9}, "shares_within_0.3_eV_of_the_conduction_band_bottom_percent": {"As 4p": 3, "Cu 3d": 1, "the rest": 96}, "shares_of_the_highest_filled_state_percent": {"As 4p": 68, "Cu 3d": 27, "the rest": 4}, "shares_of_the_lowest_empty_state_percent": {"the rest": 100}}, "structure": {"cell": {"a": 6.238, "c": 20.962}, "sites": [["Cs", "3a", 0, 0, 0], ["Cs", "6c", 0, 0, 0.4102], ["Cu", "9d", 0.5, 0, 0.5], ["As", "6c", 0, 0, 0.2367]], "relaxed_in": "r²SCAN+rVV10", "starting_structure": "a calculated one, made by putting other elements into a structure from the Materials Project or the Crystallography Open Database and relaxing it with the learned potential PET-OMat"}, "ground_state": {"method": "r²SCAN+rVV10", "program": "our DFT code", "energy_above_hull_meV_per_atom": 12, "magnetic_order": "none"}, "notes_on_the_results": {"notes": ["The highest energy at which Cs 5p holds most of the states is −8.70 eV, and the next band begins 4.95 eV above that.", "The rest of the states lies in shells that aren't named, such as most elements' outer s, or in no orbital, as between the atoms. At the conduction-band bottom it is so large that the named shells are a poor description. Most metals' empty p shells aren't projected on, so their neighbours' counts and shares take in part of that weight."]}, "run_times": {"this_property": ["Our DFT code, r²SCAN+rVV10 single point with density of states (8 atoms, 5×5×5 k-mesh, 11×11×11 k-mesh for the density of states): 19 s on 16 vCPUs (Intel Xeon)."]}}